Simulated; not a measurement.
{"formula": "PbCo2(HPO3)3", "space_group": "Cm", "property": "orbital make-up of the electronic states", "method": {"name": "r²SCAN+U (U = 2.3 eV on Co), with Löwdin's projections of the states", "program": "our DFT code", "known_error": "In our tests on eleven compounds of Cr to Ni, VASP's U, which acts on other orbitals than our DFT code's, gave the d states 1 to 9 points more of the valence edge, in one made the lowest empty state another band's, and moved the d states' centre up by up to 0.4 eV and the anion's p down by up to 0.6 in the five where those were compared, while another choice of orbitals often changes a share by 10 to 60% of itself."}, "notes": ["Our DFT code projects the states on free atoms' orbitals, made orthogonal by Löwdin's method, and our own script averages over energy, so counts and shares are approximate.", "A shell's centre is the mean energy of the middle 80% of its filled states, over all its element's atoms, and its marks are the means around their 10% and 90% points. Its count includes its share of the bonds, so a formally empty shell has one too.", "What a shell has below the lowest energy that is counted, as in the 2s bands of N, O and F, is left out, so its count can be short.", "Energies are from the valence-band top, and states are counted down to −12 eV, or −17 for Pb 6s. A shell may have gaps between its marks, so its centre is a mean and needn't be a level. Weight in a distant band can pull a mark far out, and the centre too.", "The U lowers the filled states of the shell that it acts on and raises the empty ones, so these figures depend on its size.", "The shares of the highest filled and the lowest empty state are means over any states that are degenerate with them. Those within 0.3 eV can differ, since a flatter band nearby can outweigh that state.", "The rest of the states lies in shells that aren't named, such as most elements' outer s, or in no orbital, as between the atoms. Most metals' empty p shells aren't projected on, so their neighbours' counts and shares take in part of that weight.", "These states are calculated without spin–orbit coupling, which would split Pb 6p.", "The remaining notes are on the crystal's structure and ground state.", "In our tests on oxides, the gap in r²SCAN with a U missed measured ones by 0.5 eV on average, and was about as often too wide as too narrow.", "r²SCAN+U can choose the wrong magnetic order, or give one to a crystal that really has none.", "With a U, an order of the d orbitals can distort a crystal far more than it really does."], "caution": "The crystal's structure or ground state is in some doubt; see the notes after the results.", "values": {"filled_shells": {"Pb 6s": {"electrons_per_atom": 1.9, "centre_eV": -5.33, "lower_mark_eV": -8.4, "upper_mark_eV": -1.2}, "Pb 6p": {"electrons_per_atom": 0.8, "centre_eV": -3.79, "lower_mark_eV": -7.0, "upper_mark_eV": -1.5}, "Co 3d": {"electrons_per_atom": 7.2, "centre_eV": -2.37, "lower_mark_eV": -5.2, "upper_mark_eV": -0.3}, "H 1s": {"electrons_per_atom": 1.1, "centre_eV": -4.61, "lower_mark_eV": -9.0, "upper_mark_eV": -1.3}, "P 3p": {"electrons_per_atom": 1.5, "centre_eV": -5.9, "lower_mark_eV": -7.9, "upper_mark_eV": -2.9}, "O 2p": {"electrons_per_atom": 5.1, "centre_eV": -3.42, "lower_mark_eV": -7.0, "upper_mark_eV": -1.0}}, "shares_within_0.3_eV_of_the_valence_band_top_percent": {"Co 3d": 75, "O 2p": 22, "H 1s": 1, "Pb 6s": 1, "the rest": 1}, "shares_within_0.3_eV_of_the_conduction_band_bottom_percent": {"Co 3d": 95, "O 2p": 3, "Pb 6p": 1, "the rest": 1}, "shares_of_the_highest_filled_state_percent": {"Co 3d": 66, "O 2p": 33, "the rest": 1}, "shares_of_the_lowest_empty_state_percent": {"Co 3d": 95, "O 2p": 2, "P 3p": 1, "Pb 6p": 1, "the rest": 2}}, "structure": {"cell": {"a": 9.234, "b": 5.329, "c": 9.027, "beta": 110.12}, "sites": [["Pb", "2a", 0, 0, 0], ["Co", "2a", 0.1275, 0, 0.3847], ["Co", "2a", 0.2406, 0, 0.7239], ["H", "2a", 0.4787, 0, 0.436], ["H", "2a", 0.5508, 0, 0.6505], ["H", "2a", 0.7778, 0, 0.3373], ["P", "2a", 0.4241, 0, 0.2713], ["P", "2a", 0.6064, 0, 0.8148], ["P", "2a", 0.8325, 0, 0.5021], ["O", "2a", 0.0087, 0, 0.5531], ["O", "2a", 0.2484, 0, 0.2227], ["O", "2a", 0.4686, 0, 0.8719], ["O", "4b", 0.205, 0.2645, 0.8712], ["O", "4b", 0.2681, 0.2604, 0.5511], ["O", "4b", 0.4892, 0.2399, 0.2245]], "relaxed_in": "r²SCAN+U (U = 2.3 eV on Co)", "starting_structure": "a measured one from the Crystallography Open Database"}, "ground_state": {"method": "r²SCAN+U", "program": "our DFT code", "energy_above_hull_meV_per_atom": 14, "magnetic_order": "antiferromagnetic"}, "notes_on_the_results": {"notes": ["The remaining notes are on the crystal's structure and ground state.", "The crystal's structure is within 0.1 Å of space group R3m.", "The crystal's relaxation began in space group R3m with 18 atoms in the primitive cell, and didn't keep that symmetry.", "The lowest calculated mixture of competing phases rests on the fitted energy of Co, with which that metal's compounds are usually off by 0.1 eV for each of its atoms, and seldom by over 0.3. Alloys and other metal-rich compounds of Co are left out in r²SCAN+U, and one of them might lower the mixture.", "The electrons with a U may settle in several states, and this is the lowest that a search found in this cell."]}, "run_times": {"this_property": ["Our DFT code, r²SCAN+U single point with density of states (36 atoms, 75 k-points, 726-point k-mesh for the density of states, spin-polarised): 7.8 min on 16 vCPUs (AMD EPYC)."]}}